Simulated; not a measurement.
{"formula": "RbNa2PuI6", "space_group": "R3", "property": "relaxed structure and formation energy", "method": {"name": "r²SCAN+rVV10", "program": "dft", "known_error": "On compounds of Pa to Cm in our tests, with or without rVV10, it missed over 50 measured formation enthalpies by 0.07 to 0.08 eV per atom and 147 volumes by 2.2% on average."}, "notes": ["A learned potential took the relaxation's first steps, and DFT finished it. No distortion of lower symmetry was looked for, except any that an order of spins or orbitals brings, so the crystal may be unstable against one.", "The values with spin–orbit coupling rest on a further run, with no atom moved and the spins started along c. All the others leave it out. With Pa to Cm we haven't tested the coupling's effect on the formation energy against measurement, and it can differ much between functionals and between programs.", "The hull is built from a list of measured and predicted phases of these elements, in the same method. Most of those were relaxed by a learned potential and then loosely by DFT, which in a few left the potential's cell as it was.", "In our tests the cohesive energies of Th to Cm missed by up to 1 eV per atom.", "The density takes Pu's mass number as 244.", "A label such as Na1 counts that element's sites, in the structure's order.", "The formation energy is relative to bcc Rb, bcc Na, distorted δ-Pu (not its usual form, antiferromagnetic in r²SCAN+rVV10, unlike the real metal) and solid I₂.", "Our list of phases has no other structure of this formula, so none was compared.", "A partly filled 5f shell has several states in r²SCAN, and a calculation can end in one that is up to 0.1 eV per atom above the lowest, with another gap and another ranking of the magnetic orders.", "The moments on plutonium are the spins alone, without the orbital moment, which opposes the spin and is usually as large or larger. The real moments on plutonium, and their order, may be quite different, or they may vanish. With five 5f electrons plutonium's real moment is about 1 μB at most, and with six it is zero, so a larger spin here doesn't mean a larger real moment.", "Plutonium has no stable isotope, so this crystal is radioactive.", "With spin–orbit coupling a gap in r²SCAN+rVV10 is usually too narrow, so it needn't be nearer the real one than the gap without.", "r²SCAN+rVV10 can choose the wrong magnetic order, or give one to a crystal that really has none."], "caution": "Some of these results are doubtful; see the notes after them.", "structure": {"cell": {"a": 8.097, "c": 22.277}, "sites": [["Rb", "3a", 0, 0, 0], ["Na", "3a", 0, 0, 0.1924], ["Na", "3a", 0, 0, 0.7086], ["Pu", "3a", 0, 0, 0.5212], ["I", "9b", 0.0077, 0.3382, 0.1138], ["I", "9b", 0.076, 0.7335, 0.2765]], "relaxed_in": "r²SCAN+rVV10", "before_relaxation": {"source": "a calculated one from the Alexandria database", "space_group": "R3", "cell": {"a": 8.242, "c": 22.989}, "sites": [["Rb", "3a", 0, 0, 0], ["Na", "3a", 0, 0, 0.1926], ["Na", "3a", 0, 0, 0.7079], ["Pu", "3a", 0, 0, 0.5196], ["I", "9b", 0.0149, 0.344, 0.1131], ["I", "9b", 0.0784, 0.7281, 0.2733]]}}, "values": {"formation_energy_eV_per_atom": -1.473, "energy_above_hull_meV_per_atom": 44, "cohesive_energy_eV_per_atom": 3.02, "band_gap_eV": 1.05, "gap_is_direct": true, "least_direct_gap_eV": 1.05, "density_g_per_cm3": 4.48, "volume_Å3_per_atom": 42.17, "magnetic_order": "ferromagnetic", "kind_of_order_is_decided_in_this_method": false, "net_moment_μB_per_formula_unit": 5.0, "formation_energy_with_spin_orbit_eV_per_atom": -1.447, "band_gap_with_spin_orbit_eV": 0.9, "dimensions_of_bonding": 3, "is_polar": true, "nearest_neighbours_Å": {"Pu–I": 3.11, "Na–I": 3.14, "Rb–I": 3.51}, "neighbours": {"Rb": "6 I (3 at 3.51 and 3 at 3.71 Å) [RbI₆ octahedron, angles 78 to 108°]", "Na1": "6 I (3 at 3.14 and 3 at 3.22 Å) [NaI₆ octahedron, angles 82 to 97°]", "Na2": "6 I (3 at 3.17 and 3 at 3.26 Å) [NaI₆ octahedron, angles 79 to 98°]", "Pu": "6 I (3 at 3.11 and 3 at 3.12 Å) [PuI₆ octahedron, angles 84 to 97°]", "I1": "1 Pu at 3.12 Å, 2 Na at 3.17 and 3.22 Å and 1 Rb at 3.71 Å", "I2": "1 Pu at 3.11 Å, 2 Na at 3.14 and 3.26 Å and 1 Rb at 3.51 Å"}, "lowest_mixture_of_other_formulas": [{"formula": "NaI", "space_group": "Fm-3m", "share_of_atoms": 0.4, "formation_energy_eV_per_atom": -1.472, "structure_is_from": "the Materials Project"}, {"formula": "Rb2PuI5", "space_group": "Pnma", "share_of_atoms": 0.4, "formation_energy_eV_per_atom": -1.611, "structure_is_by_analogy": true}, {"formula": "PuI3", "space_group": "Cmcm", "share_of_atoms": 0.2, "formation_energy_eV_per_atom": -1.414, "structure_is_from": "the Materials Project"}], "energy_above_that_mixture_meV_per_atom": 44}, "notes_on_the_results": {"notes": ["Through its 6 I, Na1 shares edges with 3 Pu, and corners with 6 Na (Na–I–Na 128 to 151°). Through its 6 I, Na2 shares a face with 1 Pu, and corners with 6 Na (Na–I–Na 128 to 151°) and 3 Pu. Through its 6 I, Pu shares a face with 1 Na, edges with 3 Na, and corners with 3 Na. That count leaves out Rb.", "The magnetic order is undecided, since the lowest states are too close to rank with confidence.", "A distortion to a lower symmetry shifts atoms by up to 0.03 Å, which is averaged out in the structure that is given.", "The band gap is direct, at the zone-boundary point k = (0, 0.5, 1). Both edges of the gap belong to the majority spin. The valence bands are as high at the zone-boundary point k = (0.5, 0, 0.5), to within 0.01 eV. r²SCAN puts the filled 5f levels of plutonium too high and the empty ones too low, so the real gap may be much wider than r²SCAN's, as it was by 1.5 to 2 eV in our tests of three dioxides. Here k is in the reciprocal axes of the conventional cell."]}, "run_times": {"relaxation_and_ground_state": ["The learned potential PET-OMat, first guess at the structure, which DFT may not use (10 atoms): 6 s on 4 vCPUs (AMD EPYC).", "r²SCAN+rVV10 single point (10 atoms, 25 k-points, spin-polarised): 3.8 min on 4 vCPUs (Intel Xeon).", "r²SCAN+rVV10 single point, 8 runs (spin-polarised): from 21 s (10 atoms, 4×4×4 k-mesh, light settings) to 36 min (40 atoms, 16 k-points, light settings) on 16 vCPUs (Intel Xeon), summing to 73 min.", "r²SCAN+rVV10 relaxation, 4 runs (spin-polarised): from 1.9 min (10 atoms, 100 k-points, 2 steps) to 35 min (20 atoms, 12 k-points, 9 steps) on 16 vCPUs (Intel Xeon), summing to 68 min.", "r²SCAN+rVV10 relaxation (20 atoms, 60 k-points, spin-polarised, 2 steps): 36 min on 32 vCPUs (Intel Xeon).", "r²SCAN+rVV10 relaxation, with its SCF unconverged (20 atoms, 60 k-points, spin-polarised): 25 min on 16 vCPUs (Intel Xeon).", "r²SCAN+rVV10 single point with band energies, 3 runs (10 atoms, spin-polarised): from 7.2 min (3×3×3 k-mesh, bands at 20 k-points) to 12 min (120 k-points, bands at 45 k-points) on 16 vCPUs (Intel Xeon), summing to 31 min.", "r²SCAN+rVV10+SOC single point with band energies, 2 runs (10 atoms, 3×3×3 k-mesh): 21 min (bands at 20 k-points) and 60 min (with a search for the band edges over many further k-points) on 16 vCPUs (Intel Xeon).", "Together these used 93 vCPU-hours."]}}